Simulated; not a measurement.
{"formula": "LaRhPdGa2", "space_group": "P4/nmm", "property": "Bader charges", "method": {"name": "r²SCAN, with Bader's analysis of the density", "program": "our DFT code", "known_error": "In our tests on over 100 crystals, our DFT code's and VASP's mean charges of an element differed by 0.01 e in the median, and by about 0.3 e at most, in perchlorates, where our DFT code's match a calculation with all the electrons."}, "notes": ["A Bader charge is not an oxidation state: in a salt it's usually smaller, and in an alloy it also counts how the atoms share the space.", "Our own script averages the atoms' charges, and gives any maximum of the density on a bond between two like atoms of a non-metal or metalloid to those atoms.", "Electrons between the atoms, as in an electride, count as an atom's unless the density has a maximum there."], "structure": {"origin_choice": 2, "cell": {"a": 4.362, "c": 10.067}, "sites": [["La", "2c", 0.25, 0.25, 0.2399], ["Rh", "2a", 0.75, 0.25, 0], ["Pd", "2c", 0.25, 0.25, 0.6302], ["Ga", "2b", 0.75, 0.25, 0.5], ["Ga", "2c", 0.25, 0.25, 0.8812]], "relaxed_in": "r²SCAN", "starting_structure": "a calculated one from the Open Quantum Materials Database"}, "values": {"mean_charges_e": {"La": 1.61, "Rh": -0.85, "Pd": -1.1, "Ga": 0.17}, "mean_basin_volumes_Å3": {"La": 21.6, "Rh": 20.2, "Pd": 22.7, "Ga": 15.6}}, "ground_state": {"method": "r²SCAN", "program": "our DFT code", "energy_above_hull_meV_per_atom": 0, "magnetic_order": "none"}, "run_times": {"this_property": ["Our DFT code, r²SCAN single point with Bader charges (10 atoms, 486 k-points): 31 s on 4 vCPUs (AMD EPYC)."]}}